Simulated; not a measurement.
{"formula": "Ta(NH3)3F5", "space_group": "P2_1/c", "property": "refractive index and optical absorption", "method": {"name": "r²SCAN+rVV10 by independent particles, moved to HSE06's gap, without excitons, local fields, phonons or spin–orbit coupling", "program": "dft", "known_error": "In our tests on three crystals of molecules or rare-gas atoms the refractive index was 6 to 9% too high, partly because their relaxed cells are denser than the measured ones."}, "notes": ["The onsets rest on HSE06's gap, which is too narrow in such crystals, and leave out excitons, which lower a real edge and so take back much of that error, or reverse it. In our two tests, that gap lay 0.3 and 0.4 eV above the measured edge of absorption.", "The remaining notes are on the crystal's structure and ground state.", "In a crystal of molecules, the gap in r²SCAN+rVV10 was typically 35 to 45% narrower than by G₀W₀ in our tests."], "structure": {"cell": {"a": 5.058, "b": 11.504, "c": 10.073, "beta": 94.99}, "sites": [["Ta", "4e", 0.0386, 0.137, 0.2275], ["N", "4e", 0.1681, 0.6515, 0.4826], ["N", "4e", 0.2128, 0.2021, 0.639], ["N", "4e", 0.2984, 0.0026, 0.3444], ["H", "4e", 0.0598, 0.609, 0.5483], ["H", "4e", 0.1629, 0.1294, 0.6889], ["H", "4e", 0.18, 0.1907, 0.5388], ["H", "4e", 0.2045, 0.7327, 0.52], ["H", "4e", 0.2369, 0.5152, 0.9359], ["H", "4e", 0.2987, 0.5735, 0.7931], ["H", "4e", 0.3463, 0.6102, 0.4827], ["H", "4e", 0.4115, 0.2142, 0.6603], ["H", "4e", 0.4881, 0.0337, 0.3554], ["F", "4e", 0.1356, 0.0113, 0.8202], ["F", "4e", 0.1501, 0.5972, 0.108], ["F", "4e", 0.2403, 0.7547, 0.2636], ["F", "4e", 0.2547, 0.2219, 0.3644], ["F", "4e", 0.3132, 0.0848, 0.1182]], "relaxed_in": "r²SCAN+rVV10", "starting_structure": "a calculated one from the Materials Project"}, "values": {"refractive_index_at_long_wavelengths": 1.58, "electronic_permittivity": 2.51, "refractive_index_at_589_nm": 1.6, "refractive_index_at_589_nm_by_polarisation": {"perpendicular to the bc plane": 1.59, "along c": 1.6, "along b": 1.6}, "birefringence_at_long_wavelengths": 0.016, "birefringence_at_589_nm": 0.017, "abbe_number": 67, "onset_of_direct_absorption_at_1_per_μm_eV": 6.8, "onset_above_band_gap_eV": 0.07, "onset_of_direct_absorption_at_10_per_μm_eV": 8.32, "direct_absorption_at_589_nm_per_μm": 0, "efficiency_of_an_ideal_solar_cell_0.5_μm_thick_by_direct_absorption_percent": 0.0}, "ground_state": {"method": "r²SCAN+rVV10", "program": "dft", "energy_above_hull_meV_per_atom": 0, "magnetic_order": "none"}, "notes_on_the_results": {"notes": ["Every transition is moved up by 1.35 eV, which makes the least direct gap 6.77 eV, as in HSE06. The band gap in HSE06 is 6.73 eV, and without phonons nothing is absorbed between the two.", "The transition across r²SCAN+rVV10's least direct gap, at Γ, is weak: its Kane energy 2|p|²/m is 0.04 eV, as a mean over polarisations. That is summed over the 2 transitions within about 0.03 eV of the lowest. The first transition at that point whose mean Kane energy is 1 eV or more lies 1.84 eV higher.", "The polarisations' onsets lie close together: their spread, from where one reaches 1 per μm to where all do, is 0.03 eV.", "Up to 14 eV, the mean ε₂, smoothed, has 5 peaks, of which the lowest in energy and the most prominent are 0.35 at 7.2 eV, 2.5 at 8.8 eV, 3.0 at 9.3 eV and 2.6 at 11.6 eV."]}, "run_times": {"this_property": ["HSE06 single point with band energies (72 atoms, 12 k-points, bands at 1 k-point): 3.4 min on 16 vCPUs (AMD EPYC).", "r²SCAN+rVV10 single point with independent-particle optics, 2 runs (72 atoms, 36 k-points): 21 s (1 k-point for the optics, 129 empty bands) and 5.6 min (175 empty bands) on 16 vCPUs (AMD EPYC).", "Together these used 2.5 vCPU-hours."]}}